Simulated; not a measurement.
{"formula": "CaY2VO6", "space_group": "P1", "property": "orbital make-up of the electronic states", "method": {"name": "r²SCAN+U (U = 1 eV on V), with Löwdin's projections of the states", "program": "our DFT code", "known_error": "In our tests on eleven compounds of Cr to Ni, VASP's U, which acts on other orbitals than our DFT code's, gave the d states 1 to 9 points more of the valence edge, in one made the lowest empty state another band's, and moved the d states' centre up by up to 0.4 eV and the anion's p down by up to 0.6 in the five where those were compared, while another choice of orbitals often changes a share by 10 to 60% of itself."}, "notes": ["Our DFT code projects the states on free atoms' orbitals, made orthogonal by Löwdin's method, and our own script averages over energy, so counts and shares are approximate.", "A shell's centre is the mean energy of the middle 80% of its filled states, over all its element's atoms, and its marks are the means around their 10% and 90% points. Its count includes its share of the bonds, so a formally empty shell has one too.", "What a shell has below the lowest energy that is counted, as in the 2s bands of N, O and F, is left out, so its count can be short.", "Energies are from the valence-band top, and states are counted down to −12 eV. A shell may have gaps between its marks, so its centre is a mean and needn't be a level. Weight in a distant band can pull a mark far out, and the centre too.", "The U lowers the filled states of the shell that it acts on and raises the empty ones, so these figures depend on its size.", "The shares of the highest filled and the lowest empty state are means over any states that are degenerate with them. Those within 0.3 eV can differ, since a flatter band nearby can outweigh that state.", "The rest of the states lies in shells that aren't named, such as most elements' outer s, or in no orbital, as between the atoms. Most metals' empty p shells aren't projected on, so their neighbours' counts and shares take in part of that weight.", "The empty d shell of Ca is projected on for the shares, and not for the counts.", "The d shells of Ca and Y are wide enough to take in part of the neighbours' states, so their weight in the filled states can be too high.", "The remaining notes are on the crystal's structure and ground state.", "r²SCAN+U can choose the wrong magnetic order, or give one to a crystal that really has none.", "A U can give moments to a compound with one d electron that really has none, as it does the metal SrVO₃, and VO₂, whose ions really pair."], "caution": "The crystal's structure or ground state is in some doubt; see the notes after the results.", "structure": {"cell": {"a": 5.537, "b": 5.591, "c": 5.771, "alpha": 91.2, "beta": 117.74, "gamma": 119.62}, "sites": [["Ca", "1a", 0, 0, 0], ["Y", "1a", 0.5514, 0.273, 0.8287], ["Y", "1a", 0.5636, 0.7853, 0.3396], ["V", "1a", 0.976, 0.4855, 0.4646], ["O", "1a", 0.0673, 0.3938, 0.1976], ["O", "1a", 0.0703, 0.2265, 0.6615], ["O", "1a", 0.442, 0.8372, 0.6651], ["O", "1a", 0.5185, 0.1246, 0.1876], ["O", "1a", 0.8072, 0.675, 0.192], ["O", "1a", 0.8353, 0.5899, 0.6559]], "relaxed_in": "r²SCAN+U (U = 1 eV on V)", "starting_structure": "a calculated one from the Alexandria database"}, "values": {"filled_shells": {"Y 4d": {"electrons_per_atom": 1.2, "centre_eV": -3.74, "lower_mark_eV": -4.9, "upper_mark_eV": -2.2}, "V 3d": {"electrons_per_atom": 2.9, "centre_eV": -3.44, "lower_mark_eV": -4.9, "upper_mark_eV": -0.1}, "O 2p": {"electrons_per_atom": 5.0, "centre_eV": -3.16, "lower_mark_eV": -4.7, "upper_mark_eV": -1.8}}, "shares_within_0.3_eV_of_the_valence_band_top_percent": {"V 3d": 66, "O 2p": 28, "Y 4d": 3, "Ca 3d": 1, "the rest": 2}, "shares_within_0.3_eV_of_the_conduction_band_bottom_percent": {"V 3d": 77, "O 2p": 16, "Y 4d": 3, "Ca 3d": 1, "the rest": 2}, "shares_of_the_highest_filled_state_percent": {"V 3d": 64, "O 2p": 31, "Y 4d": 2, "the rest": 3}, "shares_of_the_lowest_empty_state_percent": {"V 3d": 78, "O 2p": 14, "Y 4d": 4, "Ca 3d": 2, "the rest": 2}, "other_spins_edge_below_the_valence_band_top_eV": 1.48, "other_spins_edge_above_the_conduction_band_bottom_eV": 0.71, "top_and_bottom_have_opposite_spins": false}, "ground_state": {"method": "r²SCAN+U", "program": "our DFT code", "energy_above_hull_meV_per_atom": 104, "magnetic_order": "ferromagnetic", "kind_of_order_is_decided_in_this_method": false}, "notes_on_the_results": {"notes": ["The remaining notes are on the crystal's structure and ground state.", "The magnetic order is undecided, since the lowest states are too close to rank with confidence.", "The gap depends on the order: in r²SCAN+U and on the same k-points, another state, with opposed spins and no net moment, has a gap that is 0.09 eV wider.", "The electrons with a U may settle in several states, and this is the lowest that a search found in this cell."]}, "run_times": {"this_property": ["Our DFT code, r²SCAN+U single point with density of states, 2 runs (10 atoms, 180 k-points, 2,016-point k-mesh for the density of states, spin-polarised): 2.2 to 2.6 min each on 16 vCPUs (AMD EPYC).", "Of these, the runs added for the analysis of the shells (methods run: r²SCAN+U) used 41 vCPU-minutes.", "Of these, the runs added for the analysis of the band edges (methods run: r²SCAN+U) used 36 vCPU-minutes.", "A calculation may also rest on runs that weren't added for it."]}}